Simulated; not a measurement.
{"formula": "MnTiO3", "space_group": "Cmcm", "property": "lattice thermal conductivity", "of": {"temperature_K": 300}, "method": {"name": "the phonons' Boltzmann equation with three-phonon, four-phonon and isotope scattering but none by spins, and wave-like tunnelling between branches, on forces from r²SCAN+U", "program": "The DFT code, phono3py 4.13 and FourPhonon 1.3, with our own scripts for the force constants", "known_error": "In our test of r²SCAN near 300 K on 44 crystals that are bonded in three dimensions, it lay typically 13% above single crystals' measured values and 50% above polycrystals', and one in ten was off by a factor of 2. None of those was a metal or a magnet, or held hydrogen."}, "notes": ["The crystal is taken as perfectly ordered, and any mixing of its elements on one kind of site, as in a solid solution, would usually lower the conductivity, and greatly if their masses differ widely.", "The conductivity is a mean over directions, for the perfect lattice as it is at 0 K, whether or not that survives to this temperature.", "The force constants were fitted to the forces in 64 randomly displaced supercells, with Born charges found by perturbation theory with PBEsol+U, on the crystal as relaxed in that, with a U of 3.9 eV on Mn.", "The forces are those of the antiferromagnetic state that was calculated, at 0 K. Heat that the spins carry is left out, and so is their scattering of phonons. That scattering would lower the lattice's part, above all where the spins are disordered. In our test at 300 K, MnF₂, MnO and MnTe, and NiO and Fe₂O₃ with a U, came out at 0.7 to 1.4 times their measured conductivities, but Cr₂O₃ at 3.4 times.", "The strongest bonds set the cubic forces' share, which says little of a loosely held atom.", "The carriers' medians are weighted by the heat that each mode carries, and that of the free path needn't be the product of the other two. These medians follow whichever modes still carry the heat, so more scattering can raise them.", "Branches are counted from the lowest at each wavevector.", "The phonons' mesh has 990 wavevectors, and a listed mode's share of the heat is that of all its equivalent wavevectors together. The modes nearest Γ also stand for the longer waves that the mesh misses, so their shares, and those of the lowest frequencies, depend on the mesh. The four-phonon rates are sampled at random, so the lifetime and share of a mode that is scattered mostly that way can be far off.", "Tunnelling between branches is in the conductivity, and is left out of the shares of the heat and of the medians.", "An element's sites are numbered in the order in which the structure lists them.", "The heat capacity and the diffusivity too are the vibrations' alone.", "Wavevectors q are in the reciprocal axes of the conventional cell. After ≡ comes the shortest equivalent one.", "The remaining notes are on the crystal's structure and ground state.", "In our tests on oxides of divalent Mn or Ni, the gap in r²SCAN with a U was mostly too narrow, by up to 1.8 eV.", "r²SCAN+U can choose the wrong magnetic order, or give one to a crystal that really has none."], "caution": "The crystal's structure or ground state is in some doubt; see the notes after the results.", "structure": {"cell": {"a": 5.413, "b": 10.552, "c": 5.358}, "sites": [["Mn", "4c", 0, 0.087, 0.25], ["Ti", "4c", 0, 0.4352, 0.25], ["O", "4c", 0, 0.2733, 0.25], ["O", "8e", 0.2652, 0, 0]], "relaxed_in": "r²SCAN+U (U = 1.7 eV on Mn and 1.4 eV on Ti)", "starting_structure": "a calculated one from the Open Quantum Materials Database"}, "values": {"conductivity_W_per_m_K": 6.2, "conductivity_by_axis_W_per_m_K": {"a": 5.5, "b": 4.5, "c": 8.6}, "isotopically_pure_conductivity_W_per_m_K": 6.2, "conductivity_in_100_nm_grains_W_per_m_K": 4.2, "conductivity_by_axis_within_one_100_nm_grain_W_per_m_K": {"a": 3.7, "b": 3.1, "c": 6.0}, "frequency_below_which_heat_is_carried_in_100_nm_grains_cm-1": {"50%": 75, "90%": 476}, "percent_of_heat_by_the_lowest_three_branches_in_100_nm_grains": 59, "lattice_thermal_diffusivity_mm2_per_s": 3.0, "isochoric_heat_capacity_MJ_per_m3_K": 2.07, "heat_carriers": {"median_free_path_nm": 39, "median_speed_km_per_s": 4.1, "median_lifetime_ps": 10, "percent_of_heat_capacity_that_carries_half_the_heat": 0.9}, "frequency_below_which_heat_is_carried_cm-1": {"50%": 56, "90%": 430}, "percent_of_heat_by_frequency_cm-1": {"0 to 100": 73, "100 to 200": 7, "200 to 300": 4, "300 to 400": 4, "400 to 500": 7, "500 to 600": 3, "over 600": 2}, "percent_of_heat_by_branch": {"1": 20, "2": 41, "3": 11, "4": 3, "5": 3, "6": 1, "7 to 30": 21}, "modes_that_carry_the_most_heat": [{"branch": 2, "at": "q = (1/9, 1/5, 1/11)", "equivalent_wavevectors": 8, "frequency_cm-1": 44, "speed_km_per_s": 4.5, "lifetime_ps": 48, "percent_of_heat": 5.3}, {"branch": 2, "at": "q = (1/9, 0, 1/11)", "equivalent_wavevectors": 4, "frequency_cm-1": 42, "speed_km_per_s": 4.8, "lifetime_ps": 68, "percent_of_heat": 4.8}, {"branch": 2, "at": "q = (0, 1/5, 1/11)", "equivalent_wavevectors": 4, "frequency_cm-1": 36, "speed_km_per_s": 4.1, "lifetime_ps": 54, "percent_of_heat": 2.6}, {"branch": 3, "at": "q = (0, 0, 1/11)", "equivalent_wavevectors": 2, "frequency_cm-1": 45, "speed_km_per_s": 7.6, "lifetime_ps": 25, "percent_of_heat": 2.2}, {"branch": 2, "at": "q = (1/9, 2/5, 1/11)", "equivalent_wavevectors": 8, "frequency_cm-1": 50, "speed_km_per_s": 4.2, "lifetime_ps": 26, "percent_of_heat": 2.1}, {"branch": 2, "at": "q = (1/9, 1/5, 0)", "equivalent_wavevectors": 4, "frequency_cm-1": 35, "speed_km_per_s": 3.8, "lifetime_ps": 43, "percent_of_heat": 1.9}, {"branch": 3, "at": "q = (1/9, 0, 0)", "equivalent_wavevectors": 2, "frequency_cm-1": 50, "speed_km_per_s": 7.0, "lifetime_ps": 17, "percent_of_heat": 1.6}, {"branch": 1, "at": "q = (1/9, 1/5, 1/11)", "equivalent_wavevectors": 8, "frequency_cm-1": 34, "speed_km_per_s": 3.2, "lifetime_ps": 27, "percent_of_heat": 1.5}], "heat_capacity_weighted_anharmonic_linewidth_percent_of_frequency": 3.8, "cubic_forces_at_classical_thermal_displacements_percent_of_harmonic": 15, "four_phonon_percent_of_heat_carrying_phonons_scattering": 23, "tunnelling_percent_of_conductivity": 6}, "ground_state": {"method": "r²SCAN+U", "program": "dft", "energy_above_hull_meV_per_atom": 86, "magnetic_order": "antiferromagnetic"}, "notes_on_the_results": {"notes": ["The conductivity would be 34% higher without four-phonon scattering, and 1% lower in the relaxation-time approximation.", "Our own correction for the longest sound waves, which phono3py's mesh samples poorly, gives 11% of the conductivity.", "The grains' walls are taken to scatter every phonon. The conductivity in grains includes 0.38 W/(m K) of tunnelling, which was calculated again with the walls' scattering added to the modes' widths. The values by axis within one grain include tunnelling.", "Tunnelling isn't calculated again for the mean values without four-phonon scattering and with one isotope of each element, but is held at 0.38 W/(m K).", "By the fitted force constants, the lowest optical mode at Γ is 82 cm⁻¹, moving the atoms mostly along a, with 76% of its kinetic energy on O (57% on O1 and 19% on O2), 14% on Mn and 10% on Ti; and the lowest mode of the waves that double the cell, at the zone-boundary point q = (1, 0, 0) ≡ (0, 1, 0), is 42 cm⁻¹, moving the atoms mostly along c, with 47% of its kinetic energy on Mn, 29% on Ti and 25% on O (23% on O2). A mode can be low because its atoms are heavy, so these shares needn't show which atom is held most loosely.", "A separate calculation of its harmonic spectrum, by frozen waves, found no imaginary mode at its own wavevectors.", "The remaining notes are on the crystal's structure and ground state.", "The crystal lies 86 meV per atom above another structure of this formula, a measured one (COD 9007384) in space group R-3.", "In rougher runs, whose k-points may differ, another magnetic order lies only 1.2 meV per Mn above the one that is given, and has a gap in r²SCAN+U that is about 0.4 eV wider."]}, "run_times": {"this_property": ["Drawing of randomly displaced supercells: 2 s on 4 vCPUs (AMD EPYC).", "r²SCAN+U single point, 62 runs (spin-polarised): from 8 s (100 atoms, 1 k-point) to 92 s (100 atoms, 2×2×2 k-mesh) on 16 vCPUs, summing to 25 min.", "r²SCAN+U single point, 6 runs (60 atoms, 2 k-points, spin-polarised): 17 to 27 s each on 4 vCPUs, summing to 2.0 min.", "PBEsol+U single point (20 atoms, 36 k-points, spin-polarised): 12 s on 4 vCPUs (Intel Xeon).", "PBEsol+U single point (20 atoms, 144 k-points, spin-polarised): 11 s on 16 vCPUs (AMD EPYC).", "PBEsol+U relaxation (20 atoms, 36 k-points, spin-polarised, 5 steps): 9 s on 16 vCPUs (Intel Xeon).", "PBEsol+U single point with band energies, 2 runs (20 atoms, 144 k-points, spin-polarised): 8 s (bands at 15 k-points) and 53 s (bands at 72 k-points) on 16 vCPUs.", "PBEsol+U DFPT permittivity and Born charges with their ground state (20 atoms, 48 k-points, further k-points of its own for the field's response, spin-polarised): 87 s on 16 vCPUs (Intel Xeon).", "phono3py and FourPhonon, phonon Boltzmann transport with three-phonon scattering and randomly sampled four-phonon processes, after a fit of force constants to given forces (10 atoms, 990 three-phonon q-points): 6.1 min on 16 vCPUs (AMD EPYC).", "Together these used 9.3 vCPU-hours."]}}